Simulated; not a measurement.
{"formula": "Ca12Be17O29", "space_group": "F-43m", "property": "effective masses", "method": {"name": "r²SCAN without spin–orbit coupling or phonons, as the bare bands' conductivity masses, averaged over each edge's carriers at 300 K", "program": "The DFT code and BoltzTraP2 26.3.1", "known_error": "In our tests against HSE06 with spin–orbit coupling, r²SCAN's mean masses were 8% off for the electrons of 12 semiconductors and 13% off for the holes of nine, which were mostly too light."}, "notes": ["The distance to the next band is the least at one k-point, among the states within 0.1 eV of the edge.", "The remaining notes are on the crystal's structure and ground state.", "The gap in r²SCAN is typically 20 to 30% too narrow, by our tests."], "structure": {"cell": {"a": 13.969}, "sites": [["Ca", "24f", 0.2065, 0, 0], ["Ca", "24g", 0.504, 0.25, 0.25], ["Be", "4a", 0, 0, 0], ["Be", "16e", 0.1744, 0.1744, 0.1744], ["Be", "16e", 0.3435, 0.3435, 0.3435], ["Be", "16e", 0.6585, 0.6585, 0.6585], ["Be", "16e", 0.8623, 0.8623, 0.8623], ["O", "4c", 0.25, 0.25, 0.25], ["O", "16e", 0.9309, 0.9309, 0.9309], ["O", "48h", 0.1135, 0.1135, 0.2508], ["O", "48h", 0.1142, 0.1142, 0.7493]], "relaxed_in": "r²SCAN", "starting_structure": "a measured one from the Crystallography Open Database"}, "values": {"electron_mass_mₑ": 0.91, "electron_density_of_states_mass_mₑ": 0.86, "effective_density_of_conduction_states_at_300_K_per_cm3": 2e+19, "conduction_bottom_at": "Γ", "distance_to_the_next_conduction_band_eV": 1.71, "hole_mass_mₑ": 1.2, "hole_density_of_states_mass_mₑ": 1.2, "effective_density_of_valence_states_at_300_K_per_cm3": 3.2e+19, "valence_top_at": "Γ", "distance_to_the_next_valence_band_eV": 0.44}, "ground_state": {"method": "r²SCAN", "program": "dft", "energy_above_hull_meV_per_atom": 21, "magnetic_order": "none"}, "run_times": {"this_property": ["r²SCAN single point with band energies, 5 runs (58 atoms, 16 k-points): from 13 s (bands at 10 k-points) to 3.9 min (bands at 320 k-points) on 16 vCPUs (AMD EPYC), summing to 9.1 min.", "BoltzTraP2, band interpolation and Boltzmann transport (58 atoms, 3 bands, 62 irreducible k-points): 2 s on 4 vCPUs (AMD EPYC).", "Together these used 2.4 vCPU-hours."]}}